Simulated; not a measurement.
{"formula": "Sr2Ag3Zn4In", "space_group": "P-4m2", "property": "electric field gradients and quadrupole couplings", "method": {"name": "r²SCAN", "program": "dft", "known_error": "In our tests on 74 crystals, 83 quadrupole couplings of various elements lay typically 10% from the measured ones, and within 25% four times in five, though small ones can be far off."}, "notes": ["The gradients are for atoms at rest. Vzz is the tensor's principal value of largest size. A coupling is the size of eQVzz/h, for the isotope's tabulated quadrupole moment Q (Stone, IAEA, INDC(NDS)-0833, 2021). A site's number counts its element's sites in the structure's order.", "Spin–orbit coupling is left out, which can move the gradients at and beside In. In our tests it moved some heavy elements' by next to nothing, and Bi's in Bi₂Se₃ by over half."], "structure": {"cell": {"a": 4.46, "c": 11.15}, "sites": [["Sr", "2g", 0, 0.5, 0.2548], ["Ag", "1a", 0, 0, 0], ["Ag", "2g", 0, 0.5, 0.6264], ["Zn", "1c", 0.5, 0.5, 0.5], ["Zn", "1d", 0, 0, 0.5], ["Zn", "2g", 0, 0.5, 0.86], ["In", "1b", 0.5, 0.5, 0]], "relaxed_in": "r²SCAN", "starting_structure": "a calculated one from the Alexandria database"}, "values": {"sites": {"Sr": {"Vzz_1e21_V_per_m2": 1.79, "asymmetry": 0.3, "isotope": "87Sr", "quadrupole_coupling_size_MHz": 13.2, "highest_NQR_line_MHz": 2.18}, "Ag1": {"Vzz_1e21_V_per_m2": 3.29, "asymmetry": 0.0}, "Ag2": {"Vzz_1e21_V_per_m2": -4.25, "asymmetry": 0.12}, "Zn1": {"Vzz_1e21_V_per_m2": 0.71, "asymmetry": 0.0, "isotope": "67Zn", "quadrupole_coupling_size_MHz": 2.09, "highest_NQR_line_MHz": 0.628}, "Zn2": {"Vzz_1e21_V_per_m2": 0.51, "asymmetry": 0.0, "isotope": "67Zn", "quadrupole_coupling_size_MHz": 1.51, "highest_NQR_line_MHz": 0.452}, "Zn3": {"Vzz_1e21_V_per_m2": 2.14, "asymmetry": 0.23, "isotope": "67Zn", "quadrupole_coupling_size_MHz": 6.31, "highest_NQR_line_MHz": 1.87}, "In": {"Vzz_1e21_V_per_m2": -6.11, "asymmetry": 0.0, "Vzz_axis": "along c", "isotope": "115In", "quadrupole_coupling_size_MHz": 114, "highest_NQR_line_MHz": 19.0}}}, "ground_state": {"method": "r²SCAN", "program": "dft", "energy_above_hull_meV_per_atom": 54, "magnetic_order": "none"}, "notes_on_the_results": {"notes": ["By Löwdin's projections, In's p orbital along the axis of Vzz holds 1.07 electrons, and the two across it 0.97 each on average. These counts move charge from anions to cations, so they compare only between sites with like neighbours, and to about 0.03 electron. In our tests an imbalance of under 0.2 electron followed the gradient poorly.", "At Sr, Ag1, Ag2, Zn1, Zn2 and Zn3, a coarser mesh of k-points may change the gradient by up to a quarter, or by 0.04 × 10²¹ V/m² where it is small."]}, "run_times": {"this_property": ["r²SCAN single point with electric field gradients (10 atoms, 1,690 k-points): 17 s on 16 vCPUs (AMD EPYC).", "r²SCAN single point with electric field gradients (10 atoms, 784 k-points): 72 s on 4 vCPUs (Intel Xeon).", "r²SCAN single point (10 atoms, 384 k-points): 64 s on 4 vCPUs (Intel Xeon).", "Together these used 14 vCPU-minutes."]}}